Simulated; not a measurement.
{"formula": "La2Pd2GeP", "space_group": "P-6m2", "property": "electric field gradients and quadrupole couplings", "method": {"name": "r²SCAN", "program": "dft", "known_error": "In our tests on 74 crystals, 83 quadrupole couplings of various elements lay typically 10% from the measured ones, and within 25% four times in five, though small ones can be far off."}, "notes": ["The gradients are for atoms at rest. Vzz is the tensor's principal value of largest size. A coupling is the size of eQVzz/h, for the isotope's tabulated quadrupole moment Q (Stone, IAEA, INDC(NDS)-0833, 2021). A site's number counts its element's sites in the structure's order."], "caution": "Some of these results are doubtful; see the notes after them.", "structure": {"cell": {"a": 4.309, "c": 8.266}, "sites": [["La", "2g", 0, 0, 0.2427], ["Pd", "1c", "1/3", "2/3", 0], ["Pd", "1f", "2/3", "1/3", 0.5], ["Ge", "1d", "1/3", "2/3", 0.5], ["P", "1e", "2/3", "1/3", 0]], "relaxed_in": "r²SCAN", "starting_structure": "a calculated one from the Open Quantum Materials Database"}, "values": {"sites": {"La": {"Vzz_1e21_V_per_m2": -3.19, "asymmetry": 0.0, "Vzz_axis": "along c", "isotope": "139La", "quadrupole_coupling_size_MHz": 15.9, "highest_NQR_line_MHz": 3.41}, "Pd1": {"Vzz_1e21_V_per_m2": null}, "Pd2": {"Vzz_1e21_V_per_m2": null}, "Ge": {"Vzz_1e21_V_per_m2": -3.09, "asymmetry": 0.0, "isotope": "73Ge", "quadrupole_coupling_size_MHz": 14.7, "highest_NQR_line_MHz": 2.44}, "P": {"Vzz_1e21_V_per_m2": -4.48, "asymmetry": 0.0}}}, "ground_state": {"method": "r²SCAN", "program": "dft", "energy_above_hull_meV_per_atom": 11, "magnetic_order": "none"}, "notes_on_the_results": {"notes": ["In 10²¹ V/m², Vzz comes out as +16.9 (asymmetry 0.00) at Pd1 and +11.4 (asymmetry 0.00) at Pd2. That isn't given as a value, since it's what is left of large parts that cancel, on which our codes have disagreed.", "At Ge and P, a coarser mesh of k-points may change the gradient by up to a quarter, or by 0.04 × 10²¹ V/m² where it is small."]}, "run_times": {"this_property": ["r²SCAN single point with electric field gradients, 2 runs (6 atoms): 31 s (1,800 k-points) and 51 s (3,610 k-points) on 4 vCPUs (AMD EPYC)."]}}